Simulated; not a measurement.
{"material": "amorphous Ti₀.₆Si₀.₄O₂ on SiGe", "family": "amorphous insulators on silicon, germanium and other cubic channels", "design": {"channel": "SiGe", "host": "Ti", "guest": "Si", "share": 0.4, "nitrogen": 0}, "what": "band alignment of amorphous Ti₀.₆Si₀.₄O₂ and SiGe(001), as the mean of 10 stacks", "method": "A stack is periodic, with two abrupt interfaces on SiGe(001), and has no native oxide, interlayer, hydrogen or fixed charge. The insulator has just enough extra anions to take the electrons of the faces' cut bonds. The channel is an unstrained, ordered cell of eight atoms, and not a random alloy. The insulator was melted and quenched between the faces by the learned potential PET-MAD, with every mass set to 25 u, under restraints that keep the channel whole, its back bonds free of anions, the anions apart and the film unpolarised. Then r²SCAN relaxed it for up to about eight steps at one k-point, with the channel's inner planes held, and lined up the two sides by the potentials at their atoms. The insulator's edges are medians over 6 cells of the glass alone, which PET-MAD quenched and r²SCAN relaxed. They are from PBE0 with 1/ε∞ of exact exchange, in one snapshot of PET-MAD's zero-point and 300 K vibrations. The channel's edges are HSE06's at r²SCAN's lattice, with the valence edge raised as spin–orbit coupling raises r²SCAN's. The code is our DFT code, but for the channel's lattice and spin–orbit shift and the glass's ε∞, which are VASP's. The optical permittivity is from r²SCAN in VASP.", "check_against_measurements": {"summary": "This method failed its check, against internal photoemission from one group on 12 channels and photoemission from seven groups on silicon. Between channels, a change in the insulator's conduction edge over the channel's valence edge was 0.68 eV off (root mean square), where 0.5 was allowed and predicting no change gives 0.70. A change of insulator was 0.69 eV off for electrons, against 0.64, and 0.87 for holes, against 0.92. Without silica, both were about twice as far off as predicting no change. Against internal photoemission, the conduction edges of insulators other than silica lay 0.5 eV too low on silicon, on average, and 0.5 eV too high on germanium. Barriers for holes were 0.7 eV too high on average, and Al₂O₃'s and HfO₂'s on silicon 0.9 to 2.3 eV too high. Nine of the alloy channels weren't compared, SiGe among them. The channel's gap, which the barrier for electrons subtracts, is unchecked, as are the density, the permittivity and the bonds.", "properties": {}}, "caveats": ["The potential feels no long-range field, and it sets where the ions near the interface end up, and so the interface's dipole. Melting eight pairs again in r²SCAN moved their mean barriers by up to 0.7 eV, and the standard errors leave that out.", "A stack has a gap if r²SCAN gives it over 0.3 eV at its one k-point. The others are averaged in, and the mean is unsound if they are the majority.", "By our own rule, a cell is partly crystallised if its cations' strongest Bragg peak is over half a perfect crystal's. Glassy ones have 0.15 to 0.4 of it, and some lie between.", "The hybrid's gaps of these glasses can miss those of real films by about 2 eV either way. Silica's is 9.9 eV against a measured 8.9 (Afanas'ev and Stesmans, 2000)."], "percent_of_stacks_with_a_gap": 60.0, "channel_gap_ev": 0.881, "values": {"electron_barrier_ev": 1.053, "hole_barrier_ev": 4.185, "insulator_gap_ev": 6.119, "density_g_cm3": 2.701, "optical_permittivity": 3.243}, "standard_errors_of_sampling": {"electron_barrier_ev": 0.194, "hole_barrier_ev": 0.198, "insulator_gap_ev": 0.179, "density_g_cm3": 0.052, "optical_permittivity": 0.07}, "standard_deviation_between_stacks_ev": 0.548, "with_the_glass_edges_from": {"r2scan": {"electron_barrier_ev": 0.006, "hole_barrier_ev": 2.812}, "hse06": {"electron_barrier_ev": 0.504, "hole_barrier_ev": 3.551}, "dielectric_dependent_pbe0_at_rest": {"electron_barrier_ev": 1.09, "hole_barrier_ev": 4.318}}, "partly_crystallised_but_counted_with_the_rest": {"stacks": "0 of 10", "cells_of_the_glass": "0 of 6"}, "definitions": "The barrier for holes is the channel's valence edge less the insulator's, and that for electrons is the insulator's conduction edge less the channel's. By our own rule, the glass's valence edge passes over one filled level for every 20 anions, which in oxides usually puts it 0.2 to 0.7 eV under the highest, and with nitrogen can put it further. Its conduction edge passes over up to as many empty levels that are spread over fewer than ten atoms.", "run_times": ["r²SCAN and HSE06 on the channel's crystal in our DFT code (8 atoms): 40 s on 16 vCPUs (AMD EPYC).", "melt, quench and vibrations of the glass with PET-MAD, 6 runs (105 atoms): 3,016 to 3,149 s each on 4 vCPUs (AMD EPYC).", "r²SCAN relaxation of the glass in our DFT code, 6 runs (105 atoms): 225 to 812 s each on 16 vCPUs (AMD EPYC, Intel Xeon).", "levels of the glass in our DFT code, once with HSE06 and twice with dielectric-dependent PBE0, 6 runs (105 atoms): 251 to 456 s each on 16 vCPUs (AMD EPYC, Intel Xeon).", "melt and quench of the insulator on the channel with PET-MAD, 10 runs (230 atoms): 856 to 1,502 s each on 16 vCPUs (AMD EPYC).", "r²SCAN relaxation of the stack in our DFT code, 10 runs (230 atoms): 197 to 857 s each on 16 vCPUs (AMD EPYC, Intel Xeon)."]}